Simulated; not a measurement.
{"formula": "Mg2ZnSe2S", "space_group": "Cmc2_1", "property": "shifts of the vibrations at Γ with pressure", "method": {"name": "harmonic modes at Γ, from force constants by perturbation theory in r²SCAN, in cells with 2% less and more volume, with the shape and atoms relaxed", "program": "The DFT code, with our own scripts for the modes and their slopes", "known_error": "In our tests on 14 insulators without moments, half of 62 measured slopes, all under 10 cm⁻¹ per GPa, were met within 0.4, and nine in ten within 1.1."}, "notes": ["A Grüneisen parameter is −d ln ν/d ln V, and a slope is that times the frequency over the bulk modulus, both at zero pressure and 0 K.", "In our tests, two codes' Grüneisen parameters differed by up to 0.15 for lines above 170 cm⁻¹, and mostly by up to 0.4 for those from 90 to 150, and none under 90 was compared. For a line near 90 cm⁻¹ that pressure softens fast, they were −5.9 and −4.4.", "Polar modes are taken at their transverse frequencies.", "The remaining notes are on the crystal's structure and ground state.", "The gap in r²SCAN is typically 20 to 30% too narrow, by our tests."], "structure": {"cell": {"a": 12.335, "b": 7.063, "c": 6.575}, "sites": [["Mg", "8b", 0.1598, 0.1744, 0], ["Zn", "4a", 0, 0.3483, 0.4813], ["Se", "8b", 0.1596, 0.1752, 0.6086], ["S", "4a", 0, 0.3472, 0.1233]], "relaxed_in": "r²SCAN", "starting_structure": "a calculated one from the Alexandria database"}, "values": {"highest_mode_slope_cm-1_per_GPa": 10.5, "highest_mode_gruneisen_parameter": 1.79, "least_gruneisen_parameter_of_modes_from_50_cm-1": -1.3, "modes": [{"frequency_cm-1": 63, "symmetry": "A2", "allowed_in": "Raman", "gruneisen_parameter": -1.3, "slope_cm-1_per_GPa": -1.4, "kinetic_energy_and_motion": "Se 55%, Zn 26%"}, {"frequency_cm-1": 64, "symmetry": "A1", "allowed_in": "Raman and infrared", "gruneisen_parameter": -1.3, "slope_cm-1_per_GPa": -1.4, "kinetic_energy_and_motion": "Se 53%, Zn 24%, Mg 15%"}, {"frequency_cm-1": 98, "symmetry": "A2", "allowed_in": "Raman", "gruneisen_parameter": -0.6, "slope_cm-1_per_GPa": -1.1, "kinetic_energy_and_motion": "Se 65%, Mg 19%, Zn 16%"}, {"frequency_cm-1": 99, "symmetry": "B2", "allowed_in": "Raman and infrared", "gruneisen_parameter": -0.3, "slope_cm-1_per_GPa": -0.6, "kinetic_energy_and_motion": "Se 45%, Zn 41%"}, {"frequency_cm-1": 101, "symmetry": "B1", "allowed_in": "Raman and infrared", "gruneisen_parameter": -0.6, "slope_cm-1_per_GPa": -1.1, "kinetic_energy_and_motion": "Se 74%, Mg 24%"}, {"frequency_cm-1": 102, "symmetry": "A1", "allowed_in": "Raman and infrared", "gruneisen_parameter": -0.2, "slope_cm-1_per_GPa": -0.3, "kinetic_energy_and_motion": "Zn 56%, Se 26%"}, {"frequency_cm-1": 110, "symmetry": "B2", "allowed_in": "Raman and infrared", "gruneisen_parameter": -0.2, "slope_cm-1_per_GPa": -0.4, "kinetic_energy_and_motion": "Se 36%, Zn 35%, Mg 16%"}, {"frequency_cm-1": 111, "symmetry": "A2", "allowed_in": "Raman", "gruneisen_parameter": -0.4, "slope_cm-1_per_GPa": -0.7, "kinetic_energy_and_motion": "Se 60%, Mg 25%"}, {"frequency_cm-1": 120, "symmetry": "A1", "allowed_in": "Raman and infrared", "gruneisen_parameter": -0.3, "slope_cm-1_per_GPa": -0.7, "kinetic_energy_and_motion": "Se 49%, Zn 35%"}, {"frequency_cm-1": 121, "symmetry": "B1", "allowed_in": "Raman and infrared", "gruneisen_parameter": -0.1, "slope_cm-1_per_GPa": -0.3, "kinetic_energy_and_motion": "Se 48%, Zn 32%, Mg 15%"}, {"frequency_cm-1": 164, "symmetry": "B2", "allowed_in": "Raman and infrared", "gruneisen_parameter": 1.0, "slope_cm-1_per_GPa": 2.7, "kinetic_energy_and_motion": "Se 67%, Zn 30%"}, {"frequency_cm-1": 174, "symmetry": "A2", "allowed_in": "Raman", "gruneisen_parameter": 1.09, "slope_cm-1_per_GPa": 3.3, "kinetic_energy_and_motion": "Se 36%, S 28%, Mg 19%"}, {"frequency_cm-1": 182, "symmetry": "B1", "allowed_in": "Raman and infrared", "gruneisen_parameter": 0.83, "slope_cm-1_per_GPa": 2.6, "kinetic_energy_and_motion": "Se 37%, S 35%, Mg 27%"}, {"frequency_cm-1": 186, "symmetry": "B2", "allowed_in": "Raman and infrared", "gruneisen_parameter": 1.29, "slope_cm-1_per_GPa": 4.2, "kinetic_energy_and_motion": "Se 58%, Zn 36%"}, {"frequency_cm-1": 196, "symmetry": "A1", "allowed_in": "Raman and infrared", "gruneisen_parameter": 1.47, "slope_cm-1_per_GPa": 5.0, "kinetic_energy_and_motion": "Se 70%, Zn 18%"}, {"frequency_cm-1": 197, "symmetry": "B1", "allowed_in": "Raman and infrared", "gruneisen_parameter": 1.55, "slope_cm-1_per_GPa": 5.3, "kinetic_energy_and_motion": "Se 52%, Zn 45%"}, {"frequency_cm-1": 197, "symmetry": "A2", "allowed_in": "Raman", "gruneisen_parameter": 1.53, "slope_cm-1_per_GPa": 5.2, "kinetic_energy_and_motion": "Se 50%, Zn 37%"}, {"frequency_cm-1": 225, "symmetry": "A1", "allowed_in": "Raman and infrared", "gruneisen_parameter": 1.11, "slope_cm-1_per_GPa": 4.3, "kinetic_energy_and_motion": "S 40%, Mg 30%, Zn 27%"}, {"frequency_cm-1": 257, "symmetry": "B2", "allowed_in": "Raman and infrared", "gruneisen_parameter": 1.24, "slope_cm-1_per_GPa": 5.5, "kinetic_energy_and_motion": "Mg 32%, S 31%, Zn 27%; stretches Zn–S"}, {"frequency_cm-1": 264, "symmetry": "A2", "allowed_in": "Raman", "gruneisen_parameter": 1.73, "slope_cm-1_per_GPa": 7.9, "kinetic_energy_and_motion": "Mg 76%, Se 24%"}, {"frequency_cm-1": 264, "symmetry": "A1", "allowed_in": "Raman and infrared", "gruneisen_parameter": 1.54, "slope_cm-1_per_GPa": 7.0, "kinetic_energy_and_motion": "Mg 76%, Se 23%"}, {"frequency_cm-1": 264, "symmetry": "B1", "allowed_in": "Raman and infrared", "gruneisen_parameter": 1.74, "slope_cm-1_per_GPa": 8.0, "kinetic_energy_and_motion": "Mg 76%, Se 24%"}, {"frequency_cm-1": 275, "symmetry": "A1", "allowed_in": "Raman and infrared", "gruneisen_parameter": 1.87, "slope_cm-1_per_GPa": 8.9, "kinetic_energy_and_motion": "Mg 77%, Se 22%"}, {"frequency_cm-1": 277, "symmetry": "B1", "allowed_in": "Raman and infrared", "gruneisen_parameter": 1.47, "slope_cm-1_per_GPa": 7.1, "kinetic_energy_and_motion": "Mg 88%"}, {"frequency_cm-1": 279, "symmetry": "A2", "allowed_in": "Raman", "gruneisen_parameter": 1.47, "slope_cm-1_per_GPa": 7.1, "kinetic_energy_and_motion": "Mg 89%"}, {"frequency_cm-1": 279, "symmetry": "B2", "allowed_in": "Raman and infrared", "gruneisen_parameter": 1.56, "slope_cm-1_per_GPa": 7.6, "kinetic_energy_and_motion": "Mg 78%, Se 19%"}, {"frequency_cm-1": 283, "symmetry": "B2", "allowed_in": "Raman and infrared", "gruneisen_parameter": 1.33, "slope_cm-1_per_GPa": 6.5, "kinetic_energy_and_motion": "Mg 72%, S 18%"}, {"frequency_cm-1": 290, "symmetry": "A1", "allowed_in": "Raman and infrared", "gruneisen_parameter": 1.89, "slope_cm-1_per_GPa": 9.5, "kinetic_energy_and_motion": "S 76%, Zn 17%; stretches Zn–S"}, {"frequency_cm-1": 294, "symmetry": "B2", "allowed_in": "Raman and infrared", "gruneisen_parameter": 1.58, "slope_cm-1_per_GPa": 8.1, "kinetic_energy_and_motion": "S 68%, Mg 20%; stretches Zn–S"}, {"frequency_cm-1": 327, "symmetry": "B2", "allowed_in": "Raman and infrared", "gruneisen_parameter": 1.74, "slope_cm-1_per_GPa": 9.9, "kinetic_energy_and_motion": "Mg 51%, S 47%; stretches Mg–S"}, {"frequency_cm-1": 329, "symmetry": "A1", "allowed_in": "Raman and infrared", "gruneisen_parameter": 1.64, "slope_cm-1_per_GPa": 9.4, "kinetic_energy_and_motion": "Mg 54%, S 45%; stretches Mg–S"}, {"frequency_cm-1": 334, "symmetry": "A2", "allowed_in": "Raman", "gruneisen_parameter": 1.8, "slope_cm-1_per_GPa": 10.4, "kinetic_energy_and_motion": "Mg 53%, S 45%; stretches Mg–S"}, {"frequency_cm-1": 336, "symmetry": "B1", "allowed_in": "Raman and infrared", "gruneisen_parameter": 1.79, "slope_cm-1_per_GPa": 10.5, "kinetic_energy_and_motion": "Mg 51%, S 48%; stretches Mg–S"}], "bulk_modulus_GPa": 58, "percent_change_of_axes_for_1_percent_of_volume": {"a": 0.31, "b": 0.33, "c": 0.35}}, "ground_state": {"method": "r²SCAN", "program": "dft", "energy_above_hull_meV_per_atom": 30, "magnetic_order": "none"}, "notes_on_the_results": {"notes": ["A separate calculation of its harmonic spectrum, by frozen waves, found no imaginary mode at its own wavevectors."]}, "run_times": {"this_property": ["r²SCAN relaxation in a fixed cell, 8 runs (12 atoms, 128 k-points): from 13 s (2 steps) to 27 s (4 steps) on 16 vCPUs (AMD EPYC), summing to 2.5 min.", "r²SCAN DFPT Γ-point phonons with their ground state, 3 runs (12 atoms, 36 k-points): 19 to 24 s each on 16 vCPUs (AMD EPYC), summing to 65 s.", "Together these used 57 vCPU-minutes."]}}